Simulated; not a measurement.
{"formula": "BaPtCd2", "space_group": "Cmcm", "property": "plasma frequency and Fermi velocity", "method": {"name": "r²SCAN", "program": "The DFT code and BoltzTraP2 26.3.1", "known_error": "In our tests on 28 metals, its plasma frequencies missed the measured ones by 13% in the median and were mostly too high, most of all in the magnets Fe and FeSn, at 1.7 and 2.6 times the measured."}, "notes": ["BoltzTraP2 interpolated the bands from 460 irreducible k-points. The sums over the Fermi surface are at 300 K, without spin–orbit coupling. The plasma frequency is Drude's, unscreened. All electrons are taken to have one mean free path λ, which isn't calculated. Correlations that make electrons heavier are left out."], "values": {"plasma_frequency_eV": 3.8, "rms_fermi_velocity_1e5_m_per_s": 5.29, "resistivity_times_mean_free_path_1e-16_ohm_m2": 20.7, "lowest_plasma_frequency_eV": 2.69, "highest_plasma_frequency_eV": 4.3, "resistivity_times_mean_free_path_along_best_axis_1e-16_ohm_m2": 15.8, "resistivity_times_mean_free_path_along_worst_axis_1e-16_ohm_m2": 34.8}, "structure": {"cell": {"a": 4.492, "b": 11.242, "c": 8.28}, "sites": [["Ba", "4c", 0, 0.0582, 0.25], ["Pt", "4c", 0, 0.7793, 0.25], ["Cd", "8f", 0, 0.34, 0.0563]], "relaxed_in": "r²SCAN", "starting_structure": "a calculated one from the Materials Project"}, "ground_state": {"method": "r²SCAN", "program": "dft", "energy_above_hull_meV_per_atom": 0, "magnetic_order": "none"}, "notes_on_the_results": {"notes": ["The plasma frequency is 4.30 eV along c, 4.20 along a and 2.69 along b, with a root mean square of 3.80. On their own k-mesh, these sums have 0.52 states per eV and atom at the Fermi level.", "The resistivity times λ is 15.8 × 10⁻¹⁶ Ω m² along a, 19.1 along c and 34.8 along b, with a harmonic mean of 20.7."]}, "run_times": {"this_property": ["r²SCAN single point with band energies (8 atoms, 240 k-points, bands at 88 k-points): 29 s on 4 vCPUs (AMD EPYC).", "r²SCAN single point with band energies, 4 runs (8 atoms, 240 k-points): from 13 s (bands at 193 k-points) to 23 s (bands at 320 k-points) on 16 vCPUs (AMD EPYC), summing to 76 s.", "BoltzTraP2, band interpolation and Boltzmann transport, 3 runs (8 atoms, 4 bands): from 5 s (193 irreducible k-points) to 6 s (88 irreducible k-points) on 4 vCPUs (AMD EPYC), summing to 16 s.", "Together these used 23 vCPU-minutes."]}}